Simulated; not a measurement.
{"formula": "ThTe3", "space_group": "P2_1/m", "property": "relaxed structure and formation energy", "method": {"name": "r²SCAN+rVV10", "program": "our DFT code", "known_error": "On layered crystals in our tests, it missed measured formation enthalpies by 0.08 eV per atom and volumes by 1.9% on average. Its competing phases and elements may have used one too. Put on one zero, their energies agreed within 0.13 meV per atom in nine of ten, but about one magnetic run in fifty ended in another state."}, "notes": ["A learned potential took the relaxation's first steps, and DFT finished it. No distortion of lower symmetry was looked for, except any that an order of spins or orbitals brings, so the crystal may be unstable against one.", "The values with spin–orbit coupling rest on a further run, with no atom moved. All the others leave it out. In our tests on ThN and ThTe, the coupling raised the formation energy by 0.01 eV per atom in our DFT code, but by 0.06 and 0.03 in VASP.", "The hull is built from a list of measured and predicted phases of these elements, in the same method. Most of those were relaxed by a learned potential and then loosely by DFT, which in a few left the potential's cell as it was.", "In our tests the cohesive energies of Th to Cm missed by up to 1 eV per atom.", "A label such as Te1 counts that element's sites, in the structure's order.", "The formation energy is relative to fcc Th and trigonal Te.", "Thorium has no stable isotope, so this crystal is radioactive.", "Without spin–orbit coupling, a narrow gap in r²SCAN+rVV10 of a compound of Sb, Te, Hg or Tl can be too wide as well as too narrow.", "With spin–orbit coupling a gap in r²SCAN+rVV10 is usually too narrow, so it needn't be nearer the real one than the gap without."], "caution": "Some of these results are doubtful; see the notes after them.", "structure": {"cell": {"a": 6.216, "b": 4.414, "c": 10.506, "beta": 97.71}, "sites": [["Th", "2e", 0.2148, 0.25, 0.341], ["Te", "2e", 0.0549, 0.25, 0.8314], ["Te", "2e", 0.6137, 0.25, 0.8437], ["Te", "2e", 0.7351, 0.25, 0.4367]], "relaxed_in": "r²SCAN+rVV10", "before_relaxation": {"source": "a calculated one from the Materials Project", "space_group": "P2_1/m", "cell": {"a": 6.299, "b": 4.443, "c": 10.729, "beta": 97.72}, "sites": [["Th", "2e", 0.2147, 0.25, 0.3444], ["Te", "2e", 0.0485, 0.25, 0.8273], ["Te", "2e", 0.6128, 0.25, 0.8345], ["Te", "2e", 0.7346, 0.25, 0.438]]}}, "values": {"formation_energy_eV_per_atom": -1.141, "energy_above_hull_meV_per_atom": 0, "cohesive_energy_eV_per_atom": 4.61, "band_gap_eV": 0.67, "gap_is_direct": false, "least_direct_gap_eV": 0.78, "density_g_per_cm3": 7.15, "volume_Å3_per_atom": 35.71, "magnetic_order": "none", "formation_energy_with_spin_orbit_eV_per_atom": -1.137, "band_gap_with_spin_orbit_eV": 0.5, "least_direct_gap_with_spin_orbit_eV": 0.63, "dimensions_of_bonding": 2, "is_polar": false, "nearest_neighbours_Å": {"Te–Te": 2.76, "Th–Te": 3.19}, "neighbours": {"Th": "8 Te at 3.19 to 3.27 Å", "Te1": "1 Te at 2.76 Å and 2 Th at 3.19 Å", "Te2": "1 Te at 2.76 Å and 2 Th at 3.21 Å", "Te3": "4 Th (2 at 3.20, 1 at 3.26 and 1 at 3.27 Å)"}, "lowest_mixture_of_other_formulas": [{"formula": "Th2Te5", "space_group": "C2/m", "share_of_atoms": 0.7, "formation_energy_eV_per_atom": -1.272, "structure_is_by_analogy": true}, {"formula": "ThTe5", "space_group": "Pna2_1", "share_of_atoms": 0.3, "formation_energy_eV_per_atom": -0.756, "structure_is_by_analogy": true}], "energy_above_that_mixture_meV_per_atom": -24}, "measured": ["Measured: density 7.4 g/cm³ (monoclinic, pycnometric).", "Measured: density 7.44 g/cm³ (monoclinic, X-ray)."], "notes_on_the_results": {"notes": ["With a gap as narrow as this crystal's, r²SCAN+rVV10 can put the wrong valley lowest, as it does in Ge.", "Through its 8 Te, Th shares faces with 2 Th, edges with 4 Th, and corners with 2 Th.", "The strongest bonds, judged by their lengths, form layers, and the shortest contact between those is Te–Te at 4.31 Å.", "Another structure of this formula, one built by analogy with a form of LaTe₃, in space group Cmcm, lies 45 meV per atom above the crystal.", "The relaxed crystal is itself among the listed phases, one from the Materials Project, and the Materials Project or the COD lists a sample in its space group.", "No moments survive from a start with parallel spins.", "The band gap is indirect, from a point near k = (0.29, 0, −0.08) to the zone-boundary point k = (0.5, 0, 0). At their nearest, the two edges' k-points lie 0.23 Å⁻¹ apart. The least direct gap lies at the zone-boundary point k = (0.5, 0, 0). Here k is in the reciprocal axes of the conventional cell."]}, "run_times": {"relaxation_and_ground_state": ["Our DFT code, r²SCAN+rVV10 single point, 3 runs (8 atoms): from 11 s (48 k-points) to 19 s (144 k-points) on 4 vCPUs (AMD EPYC), summing to 48 s.", "Our DFT code, r²SCAN+rVV10 relaxation, 2 runs (8 atoms): 9 s (144 k-points, 2 steps) and 13 s (72 k-points, 9 steps) on 16 vCPUs (AMD EPYC).", "Our DFT code, r²SCAN+rVV10 single point with band energies, 2 runs (8 atoms, 80 k-points): 9 s (bands at 56 k-points) and 13 s (bands at 150 k-points) on 16 vCPUs (AMD EPYC).", "Our DFT code, r²SCAN+rVV10+SOC single point with band energies, 2 runs (8 atoms, 48 k-points): 12 s (bands at 14 k-points) and 14 s (with a search for the band edges over many further k-points) on 16 vCPUs (AMD EPYC).", "Together these used 22 vCPU-minutes."]}}